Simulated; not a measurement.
{"material": "amorphous Ta₆₅Ga₃₅ oxide", "family": "optical oxide films and glasses", "design": {"base": "Ta", "second": "Ga", "second_percent": 35, "third": null, "third_percent": 0, "fourth": null, "fourth_percent": 0}, "nominal_atomic_percent": {"Ga": 11.11, "O": 68.25, "Ta": 20.63}, "method": "One cell of this glass, which learned potentials quenched from the melt and DFT then relaxed. One cell's values scatter about the glass's. Springs kept the hot anions from pairing. So fast a quench leaves more disorder than a real glass has, and the composition may really crystallise or unmix. VASP then calculated the cells in r²SCAN+rVV10 at one k-point, without spin. A cell counts as relaxed if no force is over 0.15 eV/Å. A learned potential proposes how the ions follow a strain or a field, and directions in which it slides are pinned. That can leave one cell's modulus a fifth too high. The moduli are Voigt's averages, an upper bound. Neighbours are counted within 1.32 times the cation's usual distance to its three nearest anions, and their means are over the cations. The mean bond length averages each kind of bond's median. The formation energy is from the elements' crystals and molecules, whose runs had their own cutoff and k-meshes, with no correction. The electrons' responses are plain r²SCAN's. The spectrum is of independent electrons on a finer mesh, with the empty bands raised by HSE06's shift. Tauc's line is fitted where α is 30,000 to 200,000 per cm, and no gap is given where it ends well below the cells' lowest transitions. The index is at 633 nm, from ε∞ in a finite field, with that spectrum's dispersion.", "check_against_measurements": {"summary": "Against measurements on dense films and bulk glasses of oxides and oxynitrides, this method's mean error, and its root-mean-square error in a change, were: density 1% low and 5% (45 cases); Young's modulus 18% low and 21% (29 cases); index 1% high and 3% (34 cases); dielectric constant κ 3% low and 37% (76 cases); Tauc gap 13% low and 23% (31 cases, and 1 with no value). Over amorphous materials of all sorts, they were 1% high and 2% for 50 bond lengths, and 1% high and 13% for 53 coordination numbers. No formation energy or thermal conductivity was compared.", "properties": {"density": {"bar": "met", "least_change_taken_as_resolved": "12%"}, "Young's modulus": {"bar": "missed, with an error in a change of 21% (23% among films), against a bar of 11% and 64% for predicting no change", "least_change_taken_as_resolved": "26%"}, "refractive index": {"bar": "missed, with an error in a change of 4.1% among films, against a bar of 3.5% and 19% for predicting no change", "least_change_taken_as_resolved": "7%"}, "dielectric constant κ": {"bar": "missed, with an error in a change of 37% (45% among films), against a bar of 15% and 90% for predicting no change", "least_change_taken_as_resolved": "57%"}, "Tauc gap": {"bar": "missed, with an error in a change of 23%, against a bar of 9% and 39% for predicting no change", "least_change_taken_as_resolved": "26%"}, "mean bond length": {"bar": "missed, with an error in a change of 2.7% among films, against a bar of 2% and 22% for predicting no change", "least_change_taken_as_resolved": "4%"}, "mean coordination number": {"bar": "missed, with an error in a change of 13% (15% among films), against a bar of 10% and 69% for predicting no change", "least_change_taken_as_resolved": "17%"}}}, "atoms_in_the_cell": {"Ga": 11, "O": 69, "Ta": 21}, "density_g_per_cm3": 6.484, "youngs_modulus_gpa": 75.083, "mean_coordination": 5.219, "mean_bond_length_angstrom": 1.925, "formation_energy_ev_per_atom": -2.715, "static_dielectric_constant": 13.973, "refractive_index": 1.962, "tauc_gap_ev": 4.906, "bulk_modulus_gpa": 57.892, "shear_modulus_gpa": 29.242, "electronic_dielectric_constant": 3.712, "hse06_gap_between_levels_at_gamma_ev": 4.721, "failures": [], "structure_from_the_learned_potential": {"cubic_cell_side_angstrom": 11.493, "positions_angstrom": {"Ga": [[3.083, 5.807, 10.408], [1.421, 8.584, 5.088], [2.574, 6.845, 2.252], [10.958, 11.277, 5.902], [4.154, 4.172, 1.282], [3.69, 9.764, 1.923], [1.074, 2.664, 6.369], [2.346, 10.732, 10.345], [5.211, 10.439, 10.394], [0.611, 5.94, 4.397], [6.488, 4.323, 6.328]], "O": [[1.63, 6.863, 9.831], [5.994, 1.22, 6.636], [3.942, 8.016, 2.369], [6.079, 0.075, 0.043], [11.102, 1.514, 6.516], [10.289, 3.712, 0.92], [1.864, 1.655, 4.751], [5.459, 10.183, 2.313], [9.293, 11.346, 1.322], [7.269, 3.446, 7.677], [7.434, 8.981, 0.698], [8.044, 2.307, 1.077], [7.556, 0.404, 4.486], [6.449, 3.233, 4.81], [10.33, 8.605, 0.654], [8.244, 4.367, 2.835], [0.74, 2.733, 8.429], [3.183, 9.24, 5.242], [0.841, 9.591, 10.397], [5.122, 3.112, 0.158], [7.049, 6.958, 2.508], [4.459, 1.8, 8.728], [11.465, 0.066, 8.79], [9.363, 10.051, 9.943], [10.105, 10.093, 7.018], [6.249, 11.465, 8.872], [10.822, 5.622, 8.02], [1.418, 7.54, 0.964], [7.304, 2.222, 10.217], [2.151, 1.055, 10.172], [2.975, 0.245, 6.783], [0.96, 8.839, 7.831], [0.354, 2.995, 3.085], [6.021, 8.853, 9.901], [5.167, 9.913, 6.701], [1.007, 10.382, 5.392], [1.229, 4.327, 5.427], [8.205, 9.787, 3.127], [4.473, 0.421, 4.621], [3.077, 2.881, 2.051], [6.896, 5.74, 5.251], [9.771, 3.695, 9.257], [9.411, 2.009, 3.378], [2.875, 4.026, 10.011], [8.853, 1.242, 8.027], [4.778, 6.278, 9.833], [5.627, 7.474, 7.328], [1.254, 7.558, 3.606], [3.805, 10.538, 9.12], [10.373, 11.061, 4.192], [3.78, 6.602, 5.476], [2.596, 10.787, 3.018], [0.538, 7.146, 5.965], [4.908, 4.7, 7.168], [6.017, 8.457, 4.43], [10.562, 5.281, 3.712], [5.27, 4.752, 2.611], [3.608, 10.173, 0.109], [1.988, 5.241, 3.113], [2.739, 3.073, 7.149], [10.641, 7.806, 9.194], [10.171, 1.609, 10.53], [3.262, 5.66, 0.74], [10.728, 6.115, 10.974], [5.922, 1.616, 2.561], [7.965, 6.654, 9.048], [2.246, 5.831, 7.593], [8.383, 4.858, 10.87], [3.674, 3.763, 4.734]], "Ta": [[6.034, 1.452, 4.483], [6.282, 1.785, 0.678], [4.773, 8.253, 5.734], [10.915, 9.736, 8.642], [10.621, 1.768, 8.712], [2.162, 3.369, 3.549], [2.639, 11.39, 4.788], [9.02, 3.094, 11.104], [0.308, 7.768, 11.098], [6.708, 8.878, 2.61], [9.582, 5.688, 9.552], [3.33, 4.847, 6.274], [2.745, 2.472, 9.07], [7.083, 1.701, 8.366], [6.809, 5.35, 3.405], [9.002, 0.177, 3.232], [4.654, 11.48, 7.572], [10.104, 3.713, 2.782], [9.016, 9.814, 0.259], [6.137, 7.246, 9.076], [0.733, 6.895, 7.913]]}}, "structure_relaxed_by_dft": {"cubic_cell_side_angstrom": 11.324, "positions_angstrom": {"Ga": [[3.12, 5.757, 10.277], [1.309, 8.421, 5.184], [2.746, 6.843, 2.293], [10.547, 11.048, 5.882], [4.232, 4.254, 1.311], [3.588, 9.809, 1.748], [1.137, 2.517, 6.29], [2.196, 10.554, 10.041], [5.04, 10.311, 10.014], [0.74, 5.817, 4.328], [6.714, 4.412, 6.26]], "O": [[1.642, 6.743, 9.731], [5.892, 1.467, 6.495], [4.148, 8.08, 2.288], [5.493, 0.264, 11.234], [10.884, 1.458, 6.446], [10.189, 3.382, 0.92], [1.771, 1.598, 4.645], [5.299, 10.347, 2.21], [9.509, 11.169, 1.352], [7.329, 3.518, 7.69], [7.092, 8.822, 0.528], [7.871, 1.85, 1.224], [7.058, 0.642, 4.017], [6.639, 3.361, 4.697], [10.098, 8.261, 0.825], [8.177, 4.354, 2.509], [0.789, 2.614, 8.282], [3.06, 9.112, 5.286], [0.73, 9.371, 10.28], [5.296, 3.404, 0.108], [6.938, 6.927, 2.426], [4.464, 1.829, 8.608], [0.024, 11.275, 8.665], [9.216, 9.796, 10.035], [9.76, 9.867, 7.051], [6.096, 11.302, 8.572], [10.763, 5.369, 7.995], [1.526, 7.546, 1.044], [7.164, 2.093, 10.145], [2.123, 1.065, 10.12], [2.651, 0.314, 6.785], [0.849, 8.63, 7.696], [0.457, 2.955, 2.92], [5.898, 8.745, 9.587], [5.099, 9.778, 6.624], [0.779, 10.21, 5.253], [1.391, 4.186, 5.284], [7.947, 9.771, 2.646], [4.341, 0.372, 4.934], [3.048, 2.915, 1.819], [7.133, 5.821, 5.168], [9.727, 3.47, 9.237], [9.339, 2.088, 3.59], [2.808, 3.971, 9.998], [8.679, 1.179, 7.898], [4.794, 6.099, 9.622], [5.66, 7.287, 7.111], [1.417, 7.459, 3.621], [3.631, 10.454, 8.79], [9.716, 10.855, 4.3], [3.84, 6.45, 5.253], [2.531, 10.698, 2.965], [0.476, 6.903, 5.904], [5.011, 4.612, 6.946], [5.993, 8.499, 4.338], [10.475, 5.214, 3.692], [5.173, 4.831, 2.775], [3.442, 9.863, 11.255], [2.207, 5.16, 3.129], [2.798, 3.047, 7.066], [10.493, 7.535, 9.176], [9.949, 1.323, 10.371], [3.396, 5.772, 0.77], [10.689, 5.852, 10.967], [5.372, 1.902, 2.501], [7.949, 6.497, 8.961], [2.383, 5.747, 7.431], [8.296, 4.607, 10.772], [3.878, 3.292, 4.645]], "Ta": [[5.627, 1.797, 4.396], [6.029, 1.809, 0.692], [4.764, 8.159, 5.632], [10.62, 9.502, 8.651], [10.456, 1.667, 8.568], [2.233, 3.251, 3.417], [2.477, 11.146, 4.773], [8.883, 2.791, 11.021], [0.291, 7.592, 11.081], [6.323, 8.807, 2.388], [9.511, 5.484, 9.534], [3.416, 4.712, 6.1], [2.722, 2.45, 9.002], [6.918, 1.736, 8.247], [6.849, 5.329, 3.353], [8.702, 0.352, 3.064], [4.503, 0.13, 7.217], [10.001, 3.653, 2.776], [8.83, 9.575, 0.552], [6.132, 7.103, 8.892], [0.781, 6.693, 7.864]]}}, "run_times": ["melt and quench on the learned potential PET-MAD-S 1.6 (with VASP's single points, to correct its pressure), 6 runs (100 to 101 atoms): 7,829 to 10,458 s each on 4 vCPUs (AMD EPYC).", "r²SCAN+rVV10 relaxation in VASP, 6 runs (100 to 101 atoms): 872 to 2,068 s each on 16 vCPUs (AMD EPYC, Intel Xeon).", "r²SCAN response to a field in VASP, 4 runs (100 to 101 atoms): 1,751 to 4,038 s each on 16 vCPUs (AMD EPYC).", "r²SCAN+rVV10 force constants in VASP, 4 runs (100 to 101 atoms): 1,141 to 1,394 s each on 16 vCPUs (AMD EPYC, Intel Xeon).", "r²SCAN+rVV10 elastic constants in VASP, 6 runs (100 to 101 atoms): 1,912 to 2,675 s each on 16 vCPUs (AMD EPYC, Intel Xeon).", "HSE06 levels in VASP, 4 runs (100 to 101 atoms): 258 to 466 s each on 16 vCPUs (AMD EPYC, Intel Xeon).", "r²SCAN optical spectrum in VASP, 4 runs (100 to 101 atoms): 612 to 1,150 s each on 16 vCPUs (AMD EPYC, Intel Xeon).", "r²SCAN response to a field in VASP (again, by damped steps, as the Born charges had missed their sum rule) (101 atoms): 5,116 s on 16 vCPUs (AMD EPYC)."]}